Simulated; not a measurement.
{"formula": "CsSrNbSe4", "space_group": "P2_1/m", "property": "Bader charges", "method": {"name": "r²SCAN+rVV10, with Bader's analysis of the density", "program": "our DFT code", "known_error": "In our tests on over 100 crystals, our DFT code's and VASP's mean charges of an element differed by 0.01 e in the median, and by about 0.3 e at most, in perchlorates, where our DFT code's match a calculation with all the electrons."}, "notes": ["A Bader charge is not an oxidation state: in a salt it's usually smaller, and in an alloy it also counts how the atoms share the space.", "Our own script averages the atoms' charges, and gives any maximum of the density on a bond between two like atoms of a non-metal or metalloid to those atoms.", "The remaining notes are on the crystal's structure and ground state.", "The gap in r²SCAN+rVV10 is typically 20 to 30% too narrow, by our tests."], "values": {"mean_charges_e": {"Cs": 0.82, "Sr": 1.54, "Nb": 1.68, "Se": -1.01}, "mean_basin_volumes_Å3": {"Cs": 39.5, "Sr": 20.1, "Nb": 15.4, "Se": 40.5}}, "structure": {"cell": {"a": 7.09, "b": 7.216, "c": 9.826, "beta": 108.8}, "sites": [["Cs", "2e", 0.2236, 0.25, 0.4326], ["Sr", "2e", 0.2712, 0.25, 0.9549], ["Nb", "2e", 0.7038, 0.25, 0.8196], ["Se", "2e", 0.9026, 0.25, 0.0672], ["Se", "2e", 0.9061, 0.25, 0.6656], ["Se", "4f", 0.4815, 0.5104, 0.7757]], "relaxed_in": "r²SCAN+rVV10", "starting_structure": "a calculated one from the Alexandria database"}, "ground_state": {"method": "r²SCAN+rVV10", "program": "our DFT code", "energy_above_hull_meV_per_atom": 20, "magnetic_order": "none"}, "run_times": {"this_property": ["Our DFT code, r²SCAN+rVV10 single point with Bader charges (14 atoms, 90 k-points): 26 s on 16 vCPUs (Intel Xeon)."]}}